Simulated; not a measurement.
{"formula": "BaCrThN4", "space_group": "P2_1/m", "property": "elastic stiffness", "method": {"name": "r²SCAN, from the stresses under strains of about 1% with the atoms relaxed, at 0 K", "program": "dft", "known_error": "In our tests of r²SCAN on semiconductors and insulators without moments, the bulk modulus was typically 6% from the measured one (167 crystals), and the shear modulus 4%, mostly too high (57)."}, "notes": ["The constants are the independent ones, in Voigt's notation, with x along a and y in the plane of a and b.", "The first three moduli are a polycrystal's, as Hill's means of Reuss's and Voigt's bounds, and they give the sound speeds and the Debye temperature. The hydrostatic bulk modulus is a single crystal's, in the limit of zero pressure. The minimum conductivity is Cahill's estimate of what vibrations alone would carry in the same solid fully disordered, at high temperature, and isn't the crystal's.", "An elastically stable crystal can still have unstable vibrations.", "The values leave out spin–orbit coupling.", "The remaining notes are on the crystal's structure and ground state.", "The gap in r²SCAN is typically 20 to 30% too narrow, by our tests."], "caution": "Some of these results are doubtful; see the notes after them.", "values": {"bulk_modulus_GPa": 73.4, "shear_modulus_GPa": 24.8, "young_modulus_GPa": 67.0, "poisson_ratio": 0.35, "elastically_stable": true, "elastic_constants_GPa": {"C11": 169, "C12": 40.8, "C13": 46.1, "C22": 118, "C23": 44.2, "C33": 126, "C44": 22.9, "C55": 30.9, "C66": 8.5, "C15": -14.0, "C25": 0.6, "C35": -11.8, "C46": -5.5}, "density_g_per_cm3": 6.65, "hydrostatic_bulk_modulus_GPa": 71.8, "bulk_modulus_bounds_GPa": [71.8, 75.1], "shear_modulus_bounds_GPa": [18.4, 31.3], "universal_anisotropy_index": 3.5, "bulk_over_shear_modulus": 2.95, "young_moduli_along_x_y_z_GPa": [142, 97.6, 101], "linear_compressibilities_along_x_y_z_per_TPa": [3.53, 5.31, 5.1], "longitudinal_sound_speed_km_per_s": 4.0, "transverse_sound_speed_km_per_s": 1.93, "mean_sound_speed_km_per_s": 2.17, "debye_temperature_K": 251, "minimum_lattice_thermal_conductivity_W_per_m_K": 0.66}, "structure": {"cell": {"a": 5.927, "b": 5.608, "c": 7.482, "beta": 106.68}, "sites": [["Ba", "2e", 0.2208, 0.25, 0.425], ["Cr", "2e", 0.7283, 0.25, 0.8245], ["Th", "2e", 0.2674, 0.25, 0.9429], ["N", "2e", 0.9105, 0.25, 0.0471], ["N", "2e", 0.9141, 0.25, 0.6827], ["N", "4f", 0.4583, 0.5088, 0.2022]], "relaxed_in": "r²SCAN", "starting_structure": "a calculated one from the Alexandria database"}, "ground_state": {"method": "r²SCAN", "program": "dft", "energy_above_hull_meV_per_atom": 6, "magnetic_order": "none"}, "notes_on_the_results": {"notes": ["The crystal is so anisotropic that its polycrystal's shear modulus, and what follows from that, is only a rough guide."]}, "run_times": {"this_property": ["r²SCAN relaxation in a fixed cell for the elastic constants, 9 runs (14 atoms, 72 k-points): from 8 s (1 step) to 29 s (6 steps) on 16 vCPUs, summing to 3.0 min."]}}